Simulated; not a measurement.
{"property": "binding energies and charge levels of a defect pair", "host": "zinc-blende GaAs", "formula": "GaAs", "space_group": "F-43m", "defect": "a vacancy of As next to a vacancy of Ga", "symbol": "v_As–v_Ga", "method": "The defects' values and the gaps are calculated by DFT, and not measured. The main ones are the hybrid HSE06's, with r²SCAN's beside them where those were obtained. The program is the DFT code, a plane-wave PAW code, at 420 eV, with one mean-value k-point in each supercell. In every functional the cell is held at r²SCAN's lattice, and the host's sites and the distances between them are r²SCAN's. At each charge r²SCAN relaxed many starts in the small cell (sites, bonds made or broken, spins and random moves), and the best of those in the main cell. HSE06 then relaxed the best few at the charges that might be stable, with further starts where a carrier might settle on one atom. In the main cell the lowest states' energies add r²SCAN's change from that k-point to a 2×2×2 mesh. Charged cells have Kumagai and Oba's correction (Phys. Rev. B 89, 195205), by our own code, with the static permittivity. Band edges are the perfect crystal's in the same functional, a hybrid's from a coarse mesh plus r²SCAN's change to a fine one, and they aren't shifted to the measured gap. As a check of the size, r²SCAN's lowest structures were relaxed again in the large cell. There is no spin–orbit coupling, dispersion term or vibrational energy. Each run's spin is collinear and fixed. Open shells with no net spin were tried only on dangling bonds in a covalent crystal, or where some moments had turned over by themselves. Holes on separate anions were mostly tried only with parallel spins, so their net spin is undecided.", "known_error": "Against 60 measured levels of pairs, most of them in Si and none a deep one in an oxide, this method's HSE06 missed by 0.09 eV on average and by at most 0.42, so close levels or spins may be in the wrong order, and 14 of the 60 came out metastable or at or beyond a band's edge. Against 18 measured binding energies HSE06 missed by 0.21 eV on average and by at most 0.74, nearly always binding too strongly. Other functionals' values weren't checked against measurements. Levels in wide-gap oxides and nitrides are probably less sure, since they move with the share of exact exchange. The large cell moved about 95% of r²SCAN's levels and bindings by 0.09 eV or less, though it tends to move a layered host's further. Searching 61 defects again, with three times the random moves, found a lower state in HSE06 for 5 of them, by 0.2 to 0.5 eV, and at 7 of 183 stable charges.", "definitions": "The two parts are nearest neighbours of their kinds of site, and an interstitial lies beside its partner or on an atom beside it. A binding energy is the separate parts' energy less the pair's, so it's positive where they attract. At a fixed charge the parts share it in the cheapest way that their counted states allow, which may leave a hole (h⁺) or an electron (e⁻) to the crystal. At a given Fermi level each has its own stable charge, and electrons come and go at that level. A neutral defect is the lowest of its neutral state and its charged ones with their carriers given to the crystal, at the band's edge or self-trapped. Each charge has the lowest sites, shape and spin that were found for it, so a level may join states on unlike sites. Levels are thermodynamic. Stable charges, structures and unlabelled values are HSE06's. A level at or just beyond an edge is of a localised state, and may lie inside the real gap, above all where HSE06's is too narrow. Another functional's values are for the same charges, from its own valence band, and may lie outside its own gap. They're left out where no such state was obtained in it, or its lowest isn't counted. A state isn't counted if a carrier has over 30% of its weight spread on the far half of the atoms, so shallow, hydrogen-like levels are missing, and such a donor or acceptor shows as charged across the gap. Nor is one in which the host breaks down at an extreme charge, by joining its anions with more holes than the parts bring or by further atoms leaving their sites, though most that have a milder charge's shape do count, as do most pairs with v_O at +2. Such states weren't searched in full. A state's energy is its cell's less the perfect cell's, with its electrons exchanged at the valence band's top and no reservoir for its atoms. Its nearest atoms are in Å from its middle. An atom's moment is the spin in its share of the cell, which can be a neighbour's dangling bond's. A small v is a vacancy.", "notes_with_values_in_HSE06_unless_they_name_another_method": ["Some of these results are doubtful; see the notes after them."], "band_gap_eV": {"HSE06": 1.35, "r2SCAN": 0.96}, "binding_energies": {"at_fixed_charge": [{"reaction": "v_As(+1) + v_Ga(0) → v_As–v_Ga(+1)", "binding_eV": {"HSE06": 2.11}}, {"reaction": "v_As(+1) + v_Ga(-1) → v_As–v_Ga(0)", "binding_eV": {"HSE06": 2.31, "r2SCAN": 2.03, "r2SCAN_in_the_large_cell": 1.99}}, {"reaction": "v_As(+1) + v_Ga(-3) → v_As–v_Ga(-2)", "binding_eV": {"HSE06": 1.96, "r2SCAN": 1.91, "r2SCAN_in_the_large_cell": 1.91}}], "by_fermi_level_in_HSE06": [{"fermi_level": "the valence band's top", "reaction": "v_As(+3) + v_Ga(0) + 2 e⁻ → v_As–v_Ga(+1)", "binding_eV": {"HSE06": 1.98}}, {"fermi_level": "mid-gap", "reaction": "v_As(+1) + v_Ga(-2) → v_As–v_Ga(0) + e⁻", "binding_eV": {"HSE06": 2.1}}, {"fermi_level": "the conduction band's bottom", "reaction": "v_As(-1) + v_Ga(-3) → v_As–v_Ga(-2) + 2 e⁻", "binding_eV": {"HSE06": 0.82}}], "between_neutral_defects_in_HSE06": {"binding_eV": {"HSE06": 2.99}, "with_their_carriers_in_the_crystal": []}}, "stable_charges_in_HSE06": [1, 0, -2], "charge_transition_levels": [{"transition": "(+1/0)", "above_valence_band_eV": {"HSE06": 0.07, "r2SCAN": 0.03, "r2SCAN_in_the_large_cell": -0.01}, "below_conduction_band_in_HSE06_eV": 1.27}, {"transition": "(0/-2)", "above_valence_band_eV": {"HSE06": 0.75, "r2SCAN": 0.51, "r2SCAN_in_the_large_cell": 0.49}, "below_conduction_band_in_HSE06_eV": 0.6}], "levels_of_metastable_charges_between": [{"transition": "(0/-1)", "above_valence_band_eV": {"HSE06": 0.99, "r2SCAN": 0.68}, "below_conduction_band_in_HSE06_eV": 0.36}, {"transition": "(-1/-2)", "above_valence_band_eV": {"HSE06": 0.51, "r2SCAN": 0.33}, "below_conduction_band_in_HSE06_eV": 0.83}], "parts_alone": {"v_As": {"stable_charges_in_HSE06": [3, 1, -1], "charge_transition_levels": [{"transition": "(+3/+1)", "above_valence_band_eV": {"HSE06": 0.07, "r2SCAN": -0.16, "r2SCAN_in_the_large_cell": -0.15}, "below_conduction_band_in_HSE06_eV": 1.28}, {"transition": "(+1/-1)", "above_valence_band_eV": {"HSE06": 0.78, "r2SCAN": 0.56, "r2SCAN_in_the_large_cell": 0.55}, "below_conduction_band_in_HSE06_eV": 0.57}], "levels_of_metastable_charges_between": [{"transition": "(+3/+2)", "above_valence_band_eV": {"HSE06": 0.24, "r2SCAN": -0.03, "r2SCAN_in_the_large_cell": -0.03}, "below_conduction_band_in_HSE06_eV": 1.11}, {"transition": "(+1/0)", "above_valence_band_eV": {"HSE06": 0.95, "r2SCAN": 0.68, "r2SCAN_in_the_large_cell": 0.68}, "below_conduction_band_in_HSE06_eV": 0.4}, {"transition": "(0/-1)", "above_valence_band_eV": {"HSE06": 0.61, "r2SCAN": 0.43, "r2SCAN_in_the_large_cell": 0.41}, "below_conduction_band_in_HSE06_eV": 0.74}]}, "v_Ga": {"stable_charges_in_HSE06": [0, -1, -2, -3], "charge_transition_levels": [{"transition": "(0/-1)", "above_valence_band_eV": {"HSE06": 0.27}, "below_conduction_band_in_HSE06_eV": 1.08}, {"transition": "(-1/-2)", "above_valence_band_eV": {"HSE06": 0.46, "r2SCAN": 0.35, "r2SCAN_in_the_large_cell": 0.33}, "below_conduction_band_in_HSE06_eV": 0.89}, {"transition": "(-2/-3)", "above_valence_band_eV": {"HSE06": 0.69, "r2SCAN": 0.54, "r2SCAN_in_the_large_cell": 0.55}, "below_conduction_band_in_HSE06_eV": 0.66}]}}, "states": [{"method": "HSE06", "charge": 2, "stable_for_fermi_levels_eV": null, "net_spin_μB": 0, "structure": "A 4-fold site of As is empty. A 4-fold site of Ga is empty. The two empty sites are 2.45 Å apart.", "energy_eV": {"HSE06": 8645.844}, "of_which_Kumagai_Oba_correction_eV": 0.031}, {"method": "HSE06, with r²SCAN's change to the finer mesh in its energy", "charge": 1, "stable_for_fermi_levels_eV": [0.0, 0.07], "net_spin_μB": 1, "structure": "A 4-fold site of As is empty. A 4-fold site of Ga is empty. The two empty sites are 2.45 Å apart. Its largest moments, in μB, are 0.46 on As.", "energy_eV": {"HSE06": 8645.693}, "of_which_Kumagai_Oba_correction_eV": -0.042, "nearest_atoms": ["As 1.99 -1.91 -0.53", "As -0.53 -1.91 1.99", "As 2.07 0.62 2.07", "Ga -2.41 -1.03 -2.41", "Ga -2.43 2.40 1.04", "Ga 1.04 2.40 -2.43"]}, {"method": "HSE06, with r²SCAN's change to the finer mesh in its energy", "charge": 0, "stable_for_fermi_levels_eV": [0.07, 0.75], "net_spin_μB": 0, "structure": "A 4-fold site of Ga is empty. A 4-fold site of As is empty. The two empty sites are 2.45 Å apart.", "energy_eV": {"HSE06": 8645.767}, "of_which_Kumagai_Oba_correction_eV": 0, "nearest_atoms": ["As -1.93 1.93 -0.54", "As -1.95 -0.54 1.93", "As 0.54 1.95 1.93", "Ga 2.41 1.05 -2.41", "Ga -1.05 -2.41 -2.41", "Ga 2.41 -2.41 1.05"], "next_state_found": {"method": "HSE06", "higher_by_eV": {"HSE06": 0.66}, "net_spin_μB": 2, "structure": "A 4-fold site of Ga is empty. A 4-fold site of As is empty. The two empty sites are 2.45 Å apart. Of the host's other atoms, these have drawn together: Ga–Ga from 4.01 to 2.89 Å. Its largest moments, in μB, are 0.49 on As, 0.34 on As and 0.34 on As."}}, {"method": "HSE06, with r²SCAN's change to the finer mesh in its energy", "charge": -1, "stable_for_fermi_levels_eV": null, "net_spin_μB": 1, "structure": "A 4-fold site of Ga is empty. A 4-fold site of As is empty. The two empty sites are 2.45 Å apart. Its largest moments, in μB, are 0.44 on Ga and 0.10 on Ga.", "energy_eV": {"HSE06": 8646.756}, "of_which_Kumagai_Oba_correction_eV": 0.205}, {"method": "HSE06, with r²SCAN's change to the finer mesh in its energy", "charge": -2, "stable_for_fermi_levels_eV": [0.75, 1.35], "net_spin_μB": 0, "structure": "A 4-fold site of Ga is empty. A 4-fold site of As is empty. The two empty sites are 2.45 Å apart. Of the host's other atoms, these have drawn together: Ga–Ga from 4.01 to 2.91 Å.", "energy_eV": {"HSE06": 8647.27}, "of_which_Kumagai_Oba_correction_eV": 0.578, "nearest_atoms": ["Ga -1.72 2.05 0.34", "Ga 0.33 2.05 -1.72", "As 1.94 -1.96 -0.53", "As -0.53 -1.96 1.94", "As 1.95 0.55 1.95", "Ga -2.35 -0.96 -2.35"], "next_state_found": {"method": "HSE06, with r²SCAN's change to the finer mesh in its energy", "higher_by_eV": {"HSE06": 0.14}, "net_spin_μB": 0, "structure": "A 4-fold site of Ga is empty. A 4-fold site of As is empty. The two empty sites are 2.45 Å apart."}}, {"method": "HSE06, with r²SCAN's change to the finer mesh in its energy", "charge": -3, "stable_for_fermi_levels_eV": null, "net_spin_μB": 1, "structure": "A 4-fold site of Ga is empty. A 4-fold site of As is empty. The two empty sites are 2.45 Å apart. Of the host's other atoms, these have drawn together: Ga–Ga from 4.01 to 2.83 Å. Its largest moments, in μB, are 0.41 on Ga.", "energy_eV": {"HSE06": 8648.806}, "of_which_Kumagai_Oba_correction_eV": 1.108}, {"method": "HSE06, with r²SCAN's change to the finer mesh in its energy", "charge": -4, "stable_for_fermi_levels_eV": null, "net_spin_μB": 0, "structure": "One Ga lies between the sites, with 3 As at 2.60 to 2.91 Å and 2 Ga at 2.64 Å. A 4-fold site of Ga is empty, 3.41 Å from the Ga. A 4-fold site of As is empty, 1.35 Å from the Ga. A 4-fold site of Ga is empty, 1.20 Å from the Ga.", "energy_eV": {"HSE06": 8650.279}, "of_which_Kumagai_Oba_correction_eV": 1.788}, {"method": "HSE06, with r²SCAN's change to the finer mesh in its energy", "charge": -5, "stable_for_fermi_levels_eV": null, "net_spin_μB": 1, "structure": "One Ga lies between the sites, with 2 Ga at 2.66 Å and 3 As at 2.70 to 2.89 Å. A 4-fold site of Ga is empty, 3.26 Å from the Ga. A 4-fold site of As is empty, 1.33 Å from the Ga. A 4-fold site of Ga is empty, 1.15 Å from the Ga. Its largest moments, in μB, are 0.20 on Ga and 0.12 on Ga.", "energy_eV": {"HSE06": 8652.566}, "of_which_Kumagai_Oba_correction_eV": 2.623}], "search": {"charges_tried": [-6, -5, -4, -3, -2, -1, 0, 1, 2, 3, 4], "r2SCAN_relaxations_in_the_small_cell": 441, "r2SCAN_relaxations_in_the_main_cell": 71, "HSE06_relaxations": 22}, "host_crystal": {"lattice": "relaxed in r²SCAN", "primitive_cell_Å": ["2.8335 -2.8335 0.0000", "-2.8335 0.0000 -2.8333", "2.8335 2.8335 0.0000"], "atoms_Å": ["Ga 0.0000 0.0000 0.0000", "As 1.4167 -1.4167 -1.4167"], "static_permittivity_in_r2SCAN_xx_yy_zz": [13.6, 13.6, 13.6], "supercells": {"small": {"atoms": 64, "nearest_image_Å": 11.3}, "main": {"atoms": 216, "nearest_image_Å": 17.0, "matrix": [[3, 6, 3], [3, 0, 3], [3, 0, -3]], "k_point": [0.23, -0.23, -0.25]}, "large": {"atoms": 440, "nearest_image_Å": 23.7}}}, "notes_on_the_results": {"notes_with_values_in_HSE06_unless_they_name_another_method": ["In r²SCAN, at some Fermi levels, the atoms of v_As are lower as another defect of charge -3, which isn't counted. There: One Ga lies on a 4-fold site of As, with 3 Ga at 2.39 to 2.40 Å. A 4-fold site of Ga is empty, 2.54 Å from the Ga.", "v_Ga(0) has another spin within 0.1 eV, so its spin is undecided.", "In r²SCAN, at some Fermi levels, the atoms of v_Ga are lower as another defect of charge +1, which isn't counted. There: One As lies on a 4-fold site of Ga, with 3 As at 2.49 Å. A 4-fold site of As is empty, 2.30 Å from the As."]}, "run_times": ["search of many r²SCAN relaxations, four at a time, in the small cell, 17 runs (62 to 63 atoms): 1,166 to 2,399 s each on 16 vCPUs (AMD EPYC, Intel Xeon).", "r²SCAN relaxation, in the main cell: 72 s on 32 vCPUs (AMD EPYC).", "r²SCAN relaxation, in the main cell, 72 runs: 6 to 21 s each on one H100.", "HSE06 band edges, in the primitive cell (2 atoms): 15 s on 32 vCPUs (AMD EPYC).", "r²SCAN band edges, in the primitive cell, 2 runs (2 atoms): 6 to 25 s each on 32 vCPUs (AMD EPYC).", "HSE06 relaxation, in the main cell, 23 runs: 16 to 108 s each on one H100.", "r²SCAN single point, in the main cell on 2×2×2 k-points: 273 s on 32 vCPUs (AMD EPYC).", "r²SCAN single point, in the main cell on 2×2×2 k-points, 26 runs: 10 to 21 s each on one H100.", "r²SCAN single point, in the main cell, 12 runs: 5 to 8 s each on one H100.", "r²SCAN relaxation, in the large cell, 6 runs: 14 to 40 s each on one H100."]}